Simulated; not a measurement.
{"title": "K dissolved in ε-TaN", "series": ["Guests in ε-TaN, on the Ta site", "K in conducting nitrides, on a metal's site"], "method": "Plane-wave PAW DFT in our DFT code, in a neutral periodic cell of the ideal crystal, of fixed size, at 0 K, with no zero-point energy or spin–orbit coupling. The learned potential PET-OMat-S 1.0 proposed starting structures, and gives none of the values. r²SCAN relaxed them with quicker settings: a 2×2×2 k-mesh, a smearing of 0.2 eV, coarser grids, larger cores for a host's late metals, and plane waves that fade out around 390 eV. r²SCAN's energies are single points at those structures, on a 5×4×4 mesh (interpolated from a coarser one) with that cutoff at 510 eV and a search for lower electronic and magnetic states, and are extrapolated from a smearing of 0.1 eV to none. PBEsol, RPBE and optB86b-vdW gave single points on the coarse mesh, with spin only where r²SCAN has moments and with those structures stretched to each one's own lattice, and take r²SCAN's correction for the mesh. Tantalum has 13 valence electrons.", "definitions": "A solution energy is that of putting one guest atom in the crystal, and is positive where that costs energy. The guest comes from body-centred cubic K. A removed host atom goes to a reservoir at either of two limits. Each is where the host meets that pure element (body-centred cubic Ta; N₂ gas) or, if that comes first, where the other element's vacancies cost nothing. Each method has its own limits, which are named as in r²SCAN. These are outer bounds, which ignore antisites, the host's other compounds and any that the guest would form. A relaxation volume is by how much the defect would swell the crystal at a fixed shape (which the bulk modulus also assumes), from the cell's pressure. The strain energy is roughly what that swelling would take off the solution energy, and hasn't been taken off. A route's highest saddle includes the making of any vacancy, and so is its activation energy in equilibrium, along its easiest direction. Routes and sites that aren't listed aren't compared, and may be lower.", "known_errors": "These solution energies haven't been checked against measurements. In compounds, activation energies were on average 51% off the measured ones, and 9 of 10 were too high. That misses our mark for the values. In tests, a final mesh 1.6 times as dense moved 9 solution energies by 0.03 eV on average (0.9% of their size, and 0.06 eV at most). Cells of twice the size moved 15 solution energies by 0.05 eV on average (1.4% of their size, and 0.19 eV at most). VASP in our DFT code's place moved 9 solution energies by 0.01 eV on average (0.3% of their size, and 0.03 eV at most).", "doubts": ["Some of these results are doubtful; see the notes after them."], "host": {"name": "ε-TaN", "structure": "the hexagonal ε phase", "space_group": "P-62m (189)", "r²SCAN lattice constants, Å": [5.201, 5.201, 2.909], "r²SCAN bulk modulus, GPa": 324, "supercell": "270 sites, at least 14.55 Å from their images", "formation energy, eV per atom": {"r²SCAN": -1.35, "PBEsol": -1.34, "RPBE": -0.98, "optB86b-vdW": -1.34}, "r²SCAN mean Bader charges, e": {"Ta": 1.72, "N": -1.72}, "r²SCAN chemical potentials, in eV from the pure elements'": {"Ta-rich": {"Ta": 0.0, "N": -2.7}, "N-rich": {"Ta": -2.7, "N": 0.0}}}, "sites": {"on the Ta site": {"solution energy, eV": {"against pure Ta": {"r²SCAN": 5.27, "PBEsol": 4.98, "RPBE": 5.18, "optB86b-vdW": 4.84}, "Ta-rich": {"r²SCAN": 5.27, "PBEsol": 4.98, "RPBE": 5.18, "optB86b-vdW": 4.84}, "N-rich": {"r²SCAN": 2.57, "PBEsol": 2.29, "RPBE": 3.21, "optB86b-vdW": 2.16}}, "agreement": "r²SCAN, PBEsol, RPBE and optB86b-vdW put its value against pure Ta from 4.84 to 5.27 eV, a spread of 8% of r²SCAN's value.", "in r²SCAN": {"guest's nearest atoms' distances, Å": {"N": [2.31, 2.31, 2.31], "Ta": [3.0, 3.0]}, "guest's Bader charge, e": 0.57, "guest's Bader volume, Å³": 13.1, "guest's moment, μB": 0.0, "relaxation volume, Å³": 5.5, "those distances in the perfect crystal, Å": {"N": [2.04, 2.04, 2.04]}, "guest's distance from the site, Å": 0.0, "largest move of a host atom, Å": 0.27, "strain energy of the fixed cell, eV": 0.01, "atoms around the guest (x y z from it, Å)": "N -1.15 -2.00 0.00; N 2.31 0.00 0.00; N -1.15 2.00 0.00; Ta 0.00 0.00 3.00; Ta 0.00 0.00 -3.00; N 1.57 -2.71 0.00; N 1.57 2.71 0.00; N -3.14 0.00 0.00; Ta -2.62 -1.53 1.45; Ta -2.62 1.53 1.45; Ta -2.62 -1.53 -1.45; Ta -2.62 1.53 -1.45; Ta 2.64 -1.50 1.45; Ta 2.64 -1.50 -1.45; Ta -0.01 -3.03 1.45; Ta 2.64 1.50 1.45; Ta -0.01 -3.03 -1.45; Ta 2.64 1.50 -1.45; Ta -0.01 3.04 1.45; Ta -0.01 3.04 -1.45", "each Wyckoff site's energy over the lowest, with the quicker settings, eV": [["1a", 0.0], ["2d", 0.02]]}}}, "compared": {"Ta-rich": {"each route's highest saddle over the guest on its lowest site, eV": {"by Ta vacancies": {"r²SCAN": 6.99, "PBEsol": 7.43, "RPBE": 6.11, "optB86b-vdW": 7.04}}}, "N-rich": {"each route's highest saddle over the guest on its lowest site, or in a pair with a vacancy where that lies lower, eV": {"by Ta vacancies": {"r²SCAN": 5.34, "PBEsol": 5.57, "RPBE": 4.91, "optB86b-vdW": 5.23}}, "such a pair's depth under the lowest site, with its vacancy paid for and with no clusters, eV": {"on Ta sites": {"r²SCAN": 1.04, "PBEsol": 0.83, "RPBE": 0.77, "optB86b-vdW": 0.87}}}}, "notes_on_the_results": {"doubts": ["The route by Ta vacancies has doubts, which its own record lists."]}, "run_times": ["r²SCAN relaxation of the perfect supercell, in our DFT code (270 atoms): 568 s on 16 vCPUs (AMD EPYC).", "r²SCAN single points at the full cutoff, on the fine mesh with a search for lower electronic states, and on the coarse mesh, in our DFT code (270 atoms): 63 s on one H200.", "single points in PBEsol, RPBE, optB86b-vdW, in our DFT code (270 atoms): 1,193 s on 8 vCPUs (AMD EPYC).", "relaxations of a reference crystal or molecule in each functional, in our DFT code, 8 runs (1 to 6 atoms): 5 to 84 s each on 8 vCPUs (AMD EPYC, Intel Xeon).", "a search for single sites' forms with the learned potential PET-OMat-S 1.0, which only proposes structures (270 atoms): 414 s on 4 vCPUs (AMD EPYC).", "r²SCAN relaxations of one site, in our DFT code (270 atoms): 1,104 s on 8 vCPUs (AMD EPYC 9755).", "r²SCAN single points at the full cutoff, on the fine mesh with a search for lower electronic states, and on the coarse mesh, in our DFT code (270 atoms): 91 s on one H100.", "single points in PBEsol, RPBE, optB86b-vdW, in our DFT code (270 atoms): 24 s on one H100."]}